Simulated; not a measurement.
{"formula": "TlCuAsO4", "space_group": "C2/c", "property": "electronic permittivity and Born charges", "method": {"name": "HSE06 perturbation theory, with the ions held, on the structure from r²SCAN, in its magnetic order", "program": "dft", "known_error": "In our tests of HSE06 on 15 magnetic insulators, beside four in which it gave no value or didn't finish, the electronic permittivity was typically 6% from the measured one, and no crystal's mean error was much over 10%, except in two compounds of Eu, whose values were 20 and 51% too high."}, "notes": ["The indices and the reflectance, at normal incidence, hold well below the gap and above the vibrations, and the polarisability is by Clausius and Mossotti's relation. A single permittivity is a mean over directions, and the single index and the reflectance follow from the mean electronic permittivity. The principal indices are listed lowest first, and the birefringence is their spread.", "Tensors have x along a and y in the plane of a and b, and a Born tensor is that of the atom at its site's listed position, with a row for each direction of the field. An element's sites are numbered in the structure's order.", "The structure's stability wasn't tested in HSE06.", "The values leave out spin–orbit coupling.", "The remaining notes are on the crystal's structure and ground state.", "r²SCAN can choose the wrong magnetic order, or give one to a crystal that really has none."], "caution": "The crystal's structure or ground state is in some doubt; see the notes after the results.", "structure": {"cell": {"a": 6.904, "b": 7.112, "c": 18.327, "beta": 93.1}, "sites": [["Tl", "8f", -0.0004, 0.2029, 0.0624], ["Cu", "8f", 0.249, 0.0768, 0.7496], ["As", "8f", 0.0227, 0.3266, 0.8543], ["O", "8f", 0.1087, 0.1271, 0.6592], ["O", "8f", 0.1088, 0.473, 0.1602], ["O", "8f", 0.131, 0.3323, 0.9374], ["O", "8f", 0.1949, 0.3266, 0.7881]], "relaxed_in": "r²SCAN", "starting_structure": "a calculated one from the Materials Project"}, "values": {"electronic_permittivity": 3.61, "refractive_index": 1.9, "principal_refractive_indices": [1.829, 1.907, 1.96], "birefringence": 0.13, "reflectance_below_the_gap": 0.096, "electronic_polarisability_Å3_per_formula_unit": 12.5, "electronic_permittivity_tensor": [[3.48, 0, 0.22], [0, 3.64, 0], [0.22, 0, 3.71]], "born_charges_e": [{"site": "Tl", "mean": 1.75, "tensor": [[1.86, 0.01, -0.06], [0.07, 1.56, -0.07], [0.08, -0.07, 1.83]]}, {"site": "Cu", "mean": 1.93, "tensor": [[1.56, -0.83, 0.55], [-0.8, 2.09, -0.04], [0.4, 0.23, 2.14]]}, {"site": "As", "mean": 3.61, "tensor": [[3.56, 0.04, 0.13], [-0.11, 3.58, -0.16], [0.23, 0.15, 3.71]]}, {"site": "O1", "mean": -1.75, "tensor": [[-1.67, 0.53, -0.4], [0.5, -1.91, 0.19], [-0.34, 0.22, -1.68]]}, {"site": "O2", "mean": -1.84, "tensor": [[-1.61, 0.48, -0.47], [0.49, -2.1, 0.06], [-0.45, -0.04, -1.82]]}, {"site": "O3", "mean": -1.9, "tensor": [[-2.09, 0.02, -0.31], [0.03, -1.26, 0.28], [-0.35, 0.2, -2.34]]}, {"site": "O4", "mean": -1.8, "tensor": [[-1.61, 0, 0.56], [0, -1.97, 0.07], [0.43, 0, -1.83]]}]}, "ground_state": {"method": "r²SCAN", "program": "dft", "energy_above_hull_meV_per_atom": 0, "magnetic_order": "antiferromagnetic"}, "notes_on_the_results": {"notes": ["The remaining notes are on the crystal's structure and ground state.", "Without a U, the gap in r²SCAN of a compound with moments on an open d shell can be several times too narrow."]}, "run_times": {"this_property": ["HSE06 single point (28 atoms, 15 k-points, spin-polarised): 2.0 min on 16 vCPUs (Intel Xeon).", "HSE06 DFPT permittivity and Born charges with their ground state (28 atoms, 15 k-points, further k-points of its own for the field's response, spin-polarised): 15 min on 32 vCPUs (Intel Xeon).", "Together these used 8.5 vCPU-hours."]}}